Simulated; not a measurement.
{"formula": "LaPuNBr3", "space_group": "C2/m", "property": "a calculation that gave no result", "of": {"calculation": "an absorption spectrum", "settings": {"gap": "HSE06", "wavelength": 589, "thickness": 500}}, "method": {"name": "an absorption spectrum, for the crystal as relaxed in r²SCAN+rVV10", "program": "dft"}, "notes": ["The remaining notes are on the crystal's structure and ground state.", "A partly filled 5f shell has several states in r²SCAN, and a calculation can end in one that is up to 0.1 eV per atom above the lowest, with another gap and another ranking of the magnetic orders.", "With moments on an open 5f shell, the gap in r²SCAN+rVV10 was typically one to two thirds of HSE06's in our tests, both without spin–orbit coupling, which may narrow them.", "With spin–orbit coupling a gap in r²SCAN+rVV10 is usually too narrow, so it needn't be nearer the real one than the gap without.", "r²SCAN+rVV10 can choose the wrong magnetic order, or give one to a crystal that really has none."], "caution": "The crystal's structure or ground state is in some doubt; see the notes after the results.", "structure": {"cell": {"a": 16.71, "b": 4.079, "c": 11.07, "beta": 118.68}, "sites": [["La", "4i", 0.1325, 0, 0.2874], ["Pu", "4i", 0.4157, 0, 0.047], ["N", "4i", 0.4311, 0, 0.8536], ["Br", "4i", 0.0567, 0, 0.7394], ["Br", "4i", 0.2271, 0, 0.1134], ["Br", "4i", 0.3423, 0, 0.4842]], "relaxed_in": "r²SCAN+rVV10", "starting_structure": "a calculated one from the Open Quantum Materials Database"}, "ground_state": {"method": "r²SCAN+rVV10", "program": "dft", "energy_above_hull_meV_per_atom": 16, "magnetic_order": "antiferromagnetic"}, "notes_on_the_results": {"notes": ["The electrons settled in another state when the spectrum was calculated.", "The remaining notes are on the crystal's structure and ground state.", "The crystal's strongest bonds, judged by their lengths, formed layers before its relaxation, and now form a three-dimensional network.", "The ground state's moments on plutonium are the spins alone, without the orbital moments that spin–orbit coupling brings. The real moments on plutonium, and their order, may be quite different, or they may vanish."]}, "run_times": {"this_calculation": ["r²SCAN+rVV10 single point with independent-particle optics, with its SCF unconverged, 4 runs (24 atoms, 72 k-points, spin-polarised): from 10 min to 17 min (both of those: 214 empty bands) on 16 vCPUs (Intel Xeon), summing to 52 min.", "r²SCAN+rVV10 single point with independent-particle optics (24 atoms, 72 k-points, 1 k-point for the optics, 133 empty bands, spin-polarised): 14 min on 32 vCPUs (Intel Xeon).", "Together these used 21 vCPU-hours."]}}